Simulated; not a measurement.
{"formula": "Zr2IrSi", "space_group": "P2_1/m", "property": "orbital make-up of the electronic states", "method": {"name": "r²SCAN, with Löwdin's projections of the states", "program": "our DFT code", "known_error": "In our tests on 61 crystals, our DFT code and VASP agreed within 0.05 eV on a centre and 1 point on a share nine times in ten, but another choice of orbitals often changes a share by 10 to 60% of itself, and typically moves a centre by 0.1 eV, or by 0.3 for an early metal's d and 0.7 for a metal's p."}, "notes": ["Our DFT code projects the states on free atoms' orbitals, made orthogonal by Löwdin's method, and our own script averages over energy, so counts and shares are approximate.", "A shell's centre is the mean energy of the middle 80% of its filled states, over all its element's atoms, and its marks are the means around their 10% and 90% points. Its count includes its share of the bonds, so a formally empty shell has one too.", "Energies are from the Fermi level, and states are counted down to −12 eV, or −17 for Zr 4d and Si 3p. A shell may have gaps between its marks, so its centre is a mean and needn't be a level. Weight in a distant band can pull a mark far out, and the centre too.", "Densities of states are of both spins, and are converged to about 5%, except beside narrow peaks and in dips. Those at the Fermi level are averaged over about 0.1 eV, so beside a steep edge they take in its tail.", "The rest of the states lies in shells that aren't named, such as most elements' outer s, or in no orbital, as between the atoms. Most metals' empty p shells aren't projected on, so their neighbours' counts and shares take in part of that weight.", "These states are calculated without spin–orbit coupling, which would split Ir 5d."], "structure": {"cell": {"a": 5.417, "b": 3.917, "c": 7.547, "beta": 110.63}, "sites": [["Zr", "2e", 0.1991, 0.25, 0.4166], ["Zr", "2e", 0.7298, 0.25, 0.935], ["Ir", "2e", 0.1366, 0.25, 0.7881], ["Si", "2e", 0.6265, 0.25, 0.2901]], "relaxed_in": "r²SCAN", "starting_structure": "a calculated one from the Alexandria database"}, "values": {"filled_shells": {"Zr 4d": {"electrons_per_atom": 3.0, "centre_eV": -2.33, "lower_mark_eV": -5.3, "upper_mark_eV": -0.3}, "Ir 5d": {"electrons_per_atom": 7.9, "centre_eV": -3.37, "lower_mark_eV": -4.7, "upper_mark_eV": -1.6}, "Si 3p": {"electrons_per_atom": 3.1, "centre_eV": -3.16, "lower_mark_eV": -5.4, "upper_mark_eV": -0.7}}, "states_at_the_fermi_level_per_eV_per_atom": 0.85, "mean_states_per_eV_per_atom_in_ranges_from_the_fermi_level": {"−1.5 to 0 eV": 0.75, "−0.3 to 0 eV": 0.81, "0 to 0.3 eV": 0.76, "0 to 1.5 eV": 0.63}, "shares_at_the_fermi_level_percent": {"Zr 4d": 64, "Ir 5d": 12, "Si 3p": 11, "the rest": 13}, "states_at_the_fermi_level_per_eV_per_atom_of_its_element": {"Zr 4d": 1.08, "Ir 5d": 0.42, "Si 3p": 0.37}}, "ground_state": {"method": "r²SCAN", "program": "our DFT code", "energy_above_hull_meV_per_atom": 67, "magnetic_order": "none"}, "notes_on_the_results": {"notes": ["Within 1.5 eV of the Fermi level the density of states, per eV and atom and averaged over about 0.1 eV, is highest (0.93) at −1.25 eV. Within 1.5 eV of the Fermi level it is lowest (0.51) at +0.80 eV."]}, "run_times": {"this_property": ["Our DFT code, r²SCAN single point with density of states (8 atoms, 315 k-points, 2,210-point k-mesh for the density of states): 71 s on 16 vCPUs (Intel Xeon)."]}}